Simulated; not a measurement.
{"formula": "KTlCu2F6", "space_group": "I422", "property": "magnetic ground state among collinear orders", "method": {"name": "r²SCAN+U (U = 3 eV on Cu)", "program": "dft", "known_error": "It can choose the wrong order, or give one to a crystal that really has none, and on three antiferromagnets of divalent Cu in our tests, r²SCAN with a U made the strongest coupling 1.3 to 1.9 times the measured one. Its competing phases and elements may have used any of our builds. Put on one zero, their energies agreed within 0.13 meV per atom in nine of ten, but about one magnetic run in fifty ended in another state."}, "notes": ["The moments are spins alone, and a site's is that within a sphere whose radius is about 0.4 of its atom's shortest bond.", "A label such as F2 counts that element's sites, in the structure's order.", "The values with spin–orbit coupling rest on a further run, with no atom moved and the spins started along c. All the others leave it out.", "In our tests on five chlorides and bromides, the gap in r²SCAN with a U was up to 1.5 eV too narrow. We have tested no fluoride, whose gap may be several eV too narrow.", "Where Cu is beyond divalent, the gap and the moments can be false: r²SCAN with a U gave both to LaCuO₃, whose films are paramagnetic metals (Wang et al., arXiv:2504.07369, 2025).", "With a U, an order of the d orbitals can distort a crystal far more than it really does."], "caution": "Some of these results are doubtful; see the notes after them.", "values": {"magnetic_order": "antiferromagnetic", "kind_of_order_is_decided_in_this_method": true, "net_moment_μB_per_formula_unit": 0.0, "site_moments_μB": {"Cu": [0.78, -0.78], "F2": [0.05, -0.05]}, "with_spin_orbit": {"sizes_of_spin_moments_μB": {"Cu": 0.78}}, "without_it_on_the_same_k_points": {"sizes_of_spin_moments_μB": {"Cu": 0.78}}, "list_of_orders": [{"order": "the ground state's order (spins opposed in all of the Cu–Cu pairs at 3.97 Å and none at 4.17 Å)", "energy_meV_per_magnetic_atom": -30}, {"order": "spins opposed in all of the Cu–Cu pairs at 3.97 Å and half at 4.17 Å", "energy_meV_per_magnetic_atom": -27}, {"order": "spins opposed in all of the Cu–Cu pairs at 3.97 Å and all at 4.17 Å", "energy_meV_per_magnetic_atom": -23}, {"order": "spins opposed in half of the Cu–Cu pairs at 3.97 Å and half at 4.17 Å", "energy_meV_per_magnetic_atom": -13.9}, {"order": "parallel spins", "energy_meV_per_magnetic_atom": 0}]}, "structure": {"cell": {"a": 5.928, "c": 7.879}, "sites": [["K", "2a", 0, 0, 0], ["Tl", "2b", 0, 0, 0.5], ["Cu", "4d", 0, 0.5, 0.25], ["F", "4c", 0, 0.5, 0], ["F", "8j", 0.275, 0.775, 0.25]], "relaxed_in": "r²SCAN+U (U = 3 eV on Cu)", "starting_structure": "a calculated one, made by putting other elements into a structure from the Materials Project or the Crystallography Open Database and relaxing it with the learned potential PET-OMat"}, "ground_state": {"method": "r²SCAN+U", "program": "dft", "energy_above_hull_meV_per_atom": 2}, "notes_on_the_results": {"notes": ["By their coarse meshes of k-points, the list's energies can be several meV off.", "The crystal's relaxation began in space group Fm-3m with 10 atoms in the primitive cell, and didn't keep that symmetry.", "Spins are opposed in all of the Cu–Cu pairs at 3.94 Å and in none at 4.19 Å. The spins form alternating (001) layers, 3.9 Å apart. In the usual cubic axes of the undistorted crystal, they are (100) layers. The pairs that F bridges at over 140° are Cu–F–Cu at 3.94 Å (180°), all opposed; and Cu–F–Cu at 4.19 Å (180°), all parallel.", "This is the lowest state found from nine collinear starts. The list's distances and energies, per Cu, are from rougher runs with fewer k-points, on the structure relaxed from parallel spins. With the two compared states relaxed and with the full k-points, this state lies 32 meV per Cu below parallel spins. The list leaves out further states, from −1.9 up.", "The electrons with a U may settle in several states, and this is the lowest that a search found in this cell. The orbitals with a U have less symmetry than the starting structure, and the atoms were free to follow. A run that starts from free atoms' orbitals, with high parallel spins, ends instead in a metal. That lies 50 meV per atom above the lowest state that a search of the orbitals finds, with both on a starting guess that a learned potential had relaxed and DFT hadn't."]}}